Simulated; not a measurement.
{"formula": "CdGeP2", "space_group": "I-42d", "property": "an insulator's gap by self-consistent GW, with excitons in the screening", "method": {"name": "QSGW with the vertex, starting from the crystal as relaxed in r²SCAN", "program": "VASP 6.6.1; our DFT code", "as_run": ["QSGW with the vertex, by VASP on top of our DFT code's G₀W₀, on the structure that r²SCAN relaxed in our DFT code, without spin–orbit coupling or phonons. Starting from HSE06, the levels and orbitals are iterated in both G and the screening, first plainly and then with the attraction between electrons and holes in the screening."], "by_quantity": ["band gap, least direct gap: QSGW with the vertex"], "in_general": "Quasiparticle self-consistent GW, with a vertex that adds the attraction between electrons and holes to its screening, and so removes most of plain QSGW's excess. A like method missed measured gaps by 0.3 eV on average over 101 crystals (Großmann and colleagues, 2025). Spin–orbit coupling and phonons, which both narrow gaps, are left out. Our DFT code calculates the first step and VASP the further cycles. Our own scripts extrapolate the first step in plane waves and k-points, add the cycles' change, corrected for their coarse mesh, and interpolate onto denser bands.", "caveats": ["The vertex's step is from 8 k-points, with 36 filled bands and 34 empty ones. The numerical error is about ±0.13 eV, its largest part from the vertex's bands and cycles."]}, "notes": ["QSGW with the vertex, by VASP on top of our DFT code's G₀W₀, on the structure that r²SCAN relaxed in our DFT code, without spin–orbit coupling or phonons. Starting from HSE06, the levels and orbitals are iterated in both G and the screening, first plainly and then with the attraction between electrons and holes in the screening.", "The attraction between electrons and holes makes the electrons screen more strongly, and that is what narrows the gap."], "structure": {"cell": {"a": 5.76, "c": 10.828}, "sites": [["Cd", "4a", 0, 0, 0], ["Ge", "4b", 0, 0, 0.5], ["P", "8d", 0.2834, 0.25, 0.125]], "relaxed_in": "r²SCAN", "starting_structure": "a measured one from the Crystallography Open Database"}, "values": {"band_gap_by_QSGW_with_the_vertex_in_eV": 1.68, "least_direct_gap_by_QSGW_with_the_vertex_in_eV": 1.68}, "notes_on_the_results": {"notes": ["Band gap by QSGW with the vertex: 1.68 eV, direct, at Γ.", "Between the two edge states HSE06 gives a gap of 1.68 eV, one step of GW from it gives 1.82, QSGW gives 1.83 and QSGW with the vertex gives 1.68."], "on_the_method": {"uncertainty_of_the_calculation": {"band gap": "0.13 eV"}}}, "run_times": {"this_calculation": ["Our DFT code, G₀W₀@HSE06 quasiparticle energies with their ground state (8 atoms, 32 k-points, 452 bands, 100 eV screening cutoff): 5.3 min on 4 vCPUs (AMD EPYC).", "Our DFT code, G₀W₀@HSE06 quasiparticle energies with their ground state (8 atoms, 4×4×4 k-mesh, 452 bands, 100 eV screening cutoff): 4.0 min on 16 vCPUs (AMD EPYC).", "Our DFT code, G₀W₀@r²SCAN quasiparticle energies with their ground state, 4 runs (8 atoms, 4 k-points): from 14 s (452 bands, 100 eV screening cutoff) to 12 min (1,754 bands, 260 eV screening cutoff) on 4 vCPUs (AMD EPYC), summing to 14 min.", "Our DFT code, r²SCAN single point with band energies (8 atoms, 75 k-points, bands at 8 k-points): 7 s on 4 vCPUs (Intel Xeon)."]}}